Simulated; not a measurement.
{"formula": "Ca5V3O13", "space_group": "P6_3/m", "property": "vacancy", "of": {"defect": "Ca vacancy", "site": ["Ca", "4f", "1/3", "2/3", 0.0027], "charge": 0}, "method": {"name": "r²SCAN supercell, relaxed in a fixed cell", "program": "dft", "known_error": "In 25 pure metals the vacancy's energy was 0.3 eV from the measured one on average and up to 1.1 eV off, and five vacancies other than O's in compounds with a gap were 0.2 to 1.1 eV too low; no alloy or metallic compound was checked, and of magnetic compounds only two oxides, whose O vacancies were 0.3 and 0.9 eV too high."}, "notes": ["It is in an antiferromagnetic supercell of 126 atoms that repeats every 12.0 Å.", "In the compound the chemical potential of Ca is at most its element's, and wherever it is lower, the vacancy costs less by as much.", "Only the neutral defect was calculated, though in a crystal with a gap a charged one may cost less.", "An element's sites are numbered in the order in which the structure lists them.", "The remaining notes are on the crystal's structure and ground state.", "Where the moments lie on non-metals, the gap in r²SCAN can be far narrower than a hybrid functional's.", "r²SCAN can choose the wrong magnetic order, or give one to a crystal that really has none."], "values": {"formation_energy_with_its_atom_put_in_its_element_eV": 10.7, "the_same_with_no_atom_moved_eV": 12.11, "element_as": "fcc Ca (space group Fm-3m)", "change_of_net_moment_muB": 0.0}, "structure": {"cell": {"a": 9.872, "c": 6.879}, "sites": [["Ca", "4f", "1/3", "2/3", 0.0027], ["Ca", "6h", 0.2534, 0.0135, 0.25], ["V", "6h", 0.4037, 0.3733, 0.25], ["O", "2a", 0, 0, 0.25], ["O", "6h", 0.1649, 0.6642, 0.25], ["O", "6h", 0.5313, 0.1369, 0.25], ["O", "12i", 0.0884, 0.3396, 0.5545]], "relaxed_in": "r²SCAN", "starting_structure": "a calculated one from the Materials Project"}, "ground_state": {"method": "r²SCAN", "program": "dft", "energy_above_hull_meV_per_atom": 9, "magnetic_order": "antiferromagnetic"}, "notes_on_the_results": {"notes": ["Of the sites that DFT relaxed, the cheapest is Ca1.", "Relaxing moves the nearest atoms: 6 O by between 0.70 Å inwards and 0.28 Å outwards. That counts only the distance from the site, and the whole move is up to 1.29 Å. The distances that shorten by 0.4 Å or more, to under 3.6 Å, are 3 Ca–O from 3.10 to 2.55 Å, 1 O–O from 2.98 to 1.45 Å, 1 O–V from 3.16 to 2.53 Å, 1 Ca–O from 3.69 to 2.85 Å, 3 Ca–O from 3.67 to 3.15 Å, 1 O–V from 4.44 to 3.00 Å and 7 more, which may include new bonds. Further out, 2 O move by 0.7 Å.", "The crystal's gap in r²SCAN is 1.92 eV, and the vacancy leaves no level deep in it, and no free electrons or holes. Its filled levels lie up to about 0.1 eV above the valence band.", "A learned potential (PET-OMat) finds the crystal itself ready to distort, which may be its own error, so DFT started from the undistorted crystal. There was no general search for other minima, and one may be lower. Eight further starting structures for DFT had a new bond between two of the vacancy's anions. One of those gave the lowest form. Also relaxed: Ca2 from a starting structure with bonded anions, 0.20 eV higher (its largest move is O's 1.39 Å, its shortest new contact is O–O at 1.44 Å and its highest filled level lies about 0.4 eV above the valence band); Ca1 from a starting structure with bonded anions, 0.30 eV higher (its largest move is O's 1.57 Å and its shortest new contact is O–O at 1.46 Å); Ca2 from a starting structure with bonded anions, 0.32 eV higher (its largest move is O's 1.55 Å, its shortest new contact is O–O at 1.45 Å and its highest filled level lies about 0.6 eV above the valence band); Ca1 from a starting structure with bonded anions, 0.41 eV higher; Ca2 from the undistorted crystal, 0.47 eV higher; Ca2 from a starting structure with bonded anions, 0.56 eV higher; Ca1 from the undistorted crystal, 0.67 eV higher; Ca1 from a starting structure with bonded anions, 0.79 eV higher.", "The remaining notes are on the crystal's structure and ground state.", "The crystal's relaxation began in space group P6_3 with 42 atoms in the primitive cell, and ended within 0.03 Å of the higher symmetry of space group P6_3/m."]}, "run_times": {"this_property": ["The learned potential PET-OMat, relaxations of a supercell with a vacancy (125 atoms, 2 defect positions): 6.3 min on 16 vCPUs (AMD EPYC).", "r²SCAN relaxation in a fixed cell, 11 runs (4 k-points, spin-polarised): from 2.0 min (125 atoms, 7 steps) to 13 min (125 atoms, 14 steps) on 16 vCPUs, summing to 71 min.", "r²SCAN single point, 4 runs (125 atoms, spin-polarised): from 39 s (4 k-points) to 9.6 min (3×3×3 k-mesh) on 16 vCPUs (Intel Xeon), summing to 13 min.", "r²SCAN single point (42 atoms, 81 k-points, spin-polarised): 4 s on one H100 GPU.", "r²SCAN single point (42 atoms, 12 k-points, spin-polarised): 30 s on 4 vCPUs (Intel Xeon 6975P-C).", "Together these used 24 vCPU-hours and 4 s of an H100.", "Its runs, timed or not, include those on the perfect crystal, but not any shared ones behind its element's energy."]}}